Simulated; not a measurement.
{"formula": "TiIrCuZn", "space_group": "F-43m", "property": "orbital make-up of the electronic states", "method": {"name": "r²SCAN, with Löwdin's projections of the states", "program": "our DFT code", "known_error": "In our tests on 61 crystals, our DFT code and VASP agreed within 0.05 eV on a centre and 1 point on a share nine times in ten, but another choice of orbitals often changes a share by 10 to 60% of itself, and typically moves a centre by 0.1 eV, or by 0.3 for an early metal's d and 0.7 for a metal's p."}, "notes": ["Our DFT code projects the states on free atoms' orbitals, made orthogonal by Löwdin's method, and our own script averages over energy, so counts and shares are approximate.", "A shell's centre is the mean energy of the middle 80% of its filled states, over all its element's atoms, and its marks are the means around their 10% and 90% points. Its count includes its share of the bonds, so a formally empty shell has one too.", "In our tests against measurement (in arXiv:1505.05245 and arXiv:2007.11150), r²SCAN put the d states of Zn and Cd 1.6 to 3.2 eV too high.", "Energies are from the Fermi level, and states are counted down to −12 eV, or −17 for Ti 3d and Zn 3d. A shell may have gaps between its marks, so its centre is a mean and needn't be a level. Weight in a distant band can pull a mark far out, and the centre too.", "Densities of states are of both spins, and are converged to about 5%, except beside narrow peaks and in dips. Those at the Fermi level are averaged over about 0.1 eV, so beside a steep edge they take in its tail.", "The rest of the states lies in shells that aren't named, such as most elements' outer s, or in no orbital, as between the atoms. Most metals' empty p shells aren't projected on, so their neighbours' counts and shares take in part of that weight.", "These states are calculated without spin–orbit coupling, which would split Ir 5d."], "structure": {"cell": {"a": 6.043}, "sites": [["Ti", "4a", 0, 0, 0], ["Ir", "4c", 0.25, 0.25, 0.25], ["Cu", "4d", 0.75, 0.75, 0.75], ["Zn", "4b", 0.5, 0.5, 0.5]], "relaxed_in": "r²SCAN", "starting_structure": "a calculated one from the Open Quantum Materials Database"}, "values": {"filled_shells": {"Ti 3d": {"electrons_per_atom": 3.0, "centre_eV": -2.52, "lower_mark_eV": -5.4, "upper_mark_eV": -0.3}, "Ir 5d": {"electrons_per_atom": 8.2, "centre_eV": -3.16, "lower_mark_eV": -5.4, "upper_mark_eV": -1.7}, "Cu 3d": {"electrons_per_atom": 9.7, "centre_eV": -3.53, "lower_mark_eV": -4.5, "upper_mark_eV": -2.4}, "Zn 3d": {"electrons_per_atom": 10.0, "centre_eV": -7.39, "lower_mark_eV": -7.6, "upper_mark_eV": -6.6}}, "states_at_the_fermi_level_per_eV_per_atom": 0.6, "mean_states_per_eV_per_atom_in_ranges_from_the_fermi_level": {"−1.5 to 0 eV": 0.41, "−0.3 to 0 eV": 0.53, "0 to 0.3 eV": 0.85, "0 to 1.5 eV": 0.5}, "shares_at_the_fermi_level_percent": {"Ti 3d": 49, "Ir 5d": 17, "Cu 3d": 8, "Zn 3d": 1, "the rest": 26}, "states_at_the_fermi_level_per_eV_per_atom_of_its_element": {"Ti 3d": 1.18, "Ir 5d": 0.4, "Cu 3d": 0.19, "Zn 3d": 0.013}}, "ground_state": {"method": "r²SCAN", "program": "our DFT code", "energy_above_hull_meV_per_atom": 80, "magnetic_order": "none"}, "notes_on_the_results": {"notes": ["Within 1.5 eV of the Fermi level the density of states, per eV and atom and averaged over about 0.1 eV, is highest (1.11) at the upper end of that range. Unaveraged, it is under 0.002, as in a gap or a very light band, from about +0.68 to +1.03 eV."]}, "run_times": {"this_property": ["Our DFT code, r²SCAN single point with density of states (4 atoms, 10×10×10 k-mesh, 19×19×19 k-mesh for the density of states): 31 s on 4 vCPUs (Intel Xeon)."]}}